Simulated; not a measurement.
{"formula": "MgPtGe", "space_group": "Pnma", "property": "plasma frequency and Fermi velocity", "method": {"name": "r²SCAN", "program": "The DFT code and BoltzTraP2 26.3.1", "known_error": "In our tests on 28 metals, its plasma frequencies missed the measured ones by 13% in the median and were mostly too high, most of all in the magnets Fe and FeSn, at 1.7 and 2.6 times the measured."}, "notes": ["BoltzTraP2 interpolated the bands from 450 irreducible k-points. The sums over the Fermi surface are at 300 K, without spin–orbit coupling. The plasma frequency is Drude's, unscreened. All electrons are taken to have one mean free path λ, which isn't calculated. Correlations that make electrons heavier are left out."], "values": {"plasma_frequency_eV": 5.04, "rms_fermi_velocity_1e5_m_per_s": 7.65, "resistivity_times_mean_free_path_1e-16_ohm_m2": 15.6, "lowest_plasma_frequency_eV": 4.43, "highest_plasma_frequency_eV": 5.39, "resistivity_times_mean_free_path_along_best_axis_1e-16_ohm_m2": 13.8, "resistivity_times_mean_free_path_along_worst_axis_1e-16_ohm_m2": 20.7}, "structure": {"cell": {"a": 6.463, "b": 4.034, "c": 7.826}, "sites": [["Mg", "4c", 0.0306, 0.25, 0.1691], ["Pt", "4c", 0.2809, 0.25, 0.8639], ["Ge", "4c", 0.1662, 0.25, 0.5577]], "relaxed_in": "r²SCAN", "starting_structure": "a calculated one from the Alexandria database"}, "ground_state": {"method": "r²SCAN", "program": "dft", "energy_above_hull_meV_per_atom": 0, "magnetic_order": "none"}, "notes_on_the_results": {"notes": ["The plasma frequency is 5.39 eV along c, 5.24 along b and 4.43 along a, with a root mean square of 5.04. On their own k-mesh, these sums have 0.28 states per eV and atom at the Fermi level.", "The resistivity times λ is 13.8 × 10⁻¹⁶ Ω m² along b, 13.9 along c and 20.7 along a, with a harmonic mean of 15.6."]}, "run_times": {"this_property": ["r²SCAN single point with band energies, 5 runs (12 atoms, 224 k-points): from 17 s (bands at 75 k-points) to 25 s (bands at 450 k-points) on 16 vCPUs (Intel Xeon), summing to 99 s.", "BoltzTraP2, band interpolation and Boltzmann transport, 3 runs (12 atoms): from 11 s (8 bands, 75 irreducible k-points) to 14 s (9 bands, 450 irreducible k-points) on 4 vCPUs (AMD EPYC), summing to 36 s.", "Together these used 29 vCPU-minutes."]}}